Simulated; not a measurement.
{"formula": "Nb3Rh2Ir3", "space_group": "Pmmm", "property": "electric field gradients and quadrupole couplings", "method": {"name": "r²SCAN", "program": "dft", "known_error": "These runs use's own PAW data, which differ from the ground state's."}, "notes": ["The gradients are for atoms at rest. Vzz is the tensor's principal value of largest size. A coupling is the size of eQVzz/h, for the isotope's tabulated quadrupole moment Q (Stone, IAEA, INDC(NDS)-0833, 2021). A site's number counts its element's sites in the structure's order.", "Spin–orbit coupling is left out, which can move the gradients at and beside Ir. In our tests it moved some heavy elements' by next to nothing, and Bi's in Bi₂Se₃ by over half."], "caution": "Some of these results are doubtful; see the notes after them.", "values": {"sites": {"Nb1": {"Vzz_1e21_V_per_m2": -1.36, "asymmetry": 0.14, "isotope": "93Nb", "quadrupole_coupling_size_MHz": 10.5, "highest_NQR_line_MHz": 1.75}, "Nb2": {"Vzz_1e21_V_per_m2": -2.0, "asymmetry": 0.51, "isotope": "93Nb", "quadrupole_coupling_size_MHz": 15.5, "highest_NQR_line_MHz": 2.53}, "Rh": {"Vzz_1e21_V_per_m2": 0.69, "asymmetry": 0.98}, "Ir1": {"Vzz_1e21_V_per_m2": -1.8, "asymmetry": 0.58, "Vzz_axis": "along b", "isotope": "191Ir", "quadrupole_coupling_size_MHz": 35.4, "highest_NQR_line_MHz": 18.7}, "Ir2": {"Vzz_1e21_V_per_m2": 3.44, "asymmetry": 0.49, "Vzz_axis": "along b", "isotope": "191Ir", "quadrupole_coupling_size_MHz": 67.9, "highest_NQR_line_MHz": 35.3}, "Ir3": {"Vzz_1e21_V_per_m2": -2.66, "asymmetry": 0.76, "Vzz_axis": "along b", "isotope": "191Ir", "quadrupole_coupling_size_MHz": 52.6, "highest_NQR_line_MHz": 28.7}}}, "structure": {"cell": {"a": 3.879, "b": 3.908, "c": 8.057}, "sites": [["Nb", "1a", 0, 0, 0], ["Nb", "2r", 0, 0.5, 0.2637], ["Rh", "2s", 0.5, 0, 0.2561], ["Ir", "1c", 0, 0, 0.5], ["Ir", "1f", 0.5, 0.5, 0], ["Ir", "1h", 0.5, 0.5, 0.5]], "relaxed_in": "r²SCAN", "starting_structure": "a calculated one from the Alexandria database"}, "ground_state": {"method": "r²SCAN", "program": "dft", "energy_above_hull_meV_per_atom": 33, "magnetic_order": "none"}, "notes_on_the_results": {"notes": ["At Ir1, a coarser mesh of k-points changes the gradient by 10%.", "By Löwdin's projections in the DFT code, Ir1's d orbitals hold 7.89 electrons, and dxy + dx²−y² − (dxz + dyz)/2 − dz² is +0.07, with z along the axis of Vzz; Ir2's d orbitals hold 7.88 electrons, and dxy + dx²−y² − (dxz + dyz)/2 − dz² is 0.00, with z along the axis of Vzz; Ir3's d orbitals hold 7.92 electrons, and dxy + dx²−y² − (dxz + dyz)/2 − dz² is +0.04, with z along the axis of Vzz. These counts move charge from anions to cations, so they compare only between sites with like neighbours, and to about 0.03 electron. A positive imbalance makes Vzz more positive, but uneven p orbitals, which aren't counted, often outweigh it.", "The gradient at Ir1, Ir2 and Ir3 is less sure than the known error says.", "At Nb1, Nb2 and Rh, a coarser mesh of k-points may change the gradient by up to a quarter, or by 0.04 × 10²¹ V/m² where it is small.", "Where the asymmetry is near 1, Vzz's sign and axis say little."]}, "run_times": {"this_property": ["r²SCAN single point with electric field gradients (8 atoms, 3,150 k-points): 3.4 min on 4 vCPUs (Intel Xeon).", "r²SCAN single point with electric field gradients on a coarser k-mesh as a check (8 atoms, 1,408 k-points): 88 s on 4 vCPUs (Intel Xeon).", "r²SCAN single point (8 atoms, 726 k-points): 43 s on 4 vCPUs (AMD EPYC).", "Together these used 22 vCPU-minutes."]}}